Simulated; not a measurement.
{"formula": "Ag2ZnO4", "space_group": "I4_1/a", "property": "band gap", "method": {"name": "HSE06, without phonons or spin–orbit coupling, but for the values that name the coupling", "program": "dft", "known_error": "In our one test on a compound with trivalent Cu, Ag or Au, the mixed-valent AgO, HSE06's gap was a few tenths of an eV narrower than the measured one, though it often overstates other metals' gaps between d levels."}, "notes": ["HSE06's band edges were sought on its k-mesh, at points where the ground state's bands lie at or near their edges, and where its own levels pointed to a narrower gap. So a place that symmetry doesn't fix is usually taken from those bands, and is only rough.", "Coordinates of k are in the reciprocal axes of the conventional cell."], "structure": {"origin_choice": 2, "cell": {"a": 5.584, "c": 10.382}, "sites": [["Ag", "8c", 0, 0, 0], ["Zn", "4b", 0, 0.25, 0.625], ["O", "16f", 0.1885, 0.0622, 0.8381]], "relaxed_in": "r²SCAN", "starting_structure": "a guess, made by putting other elements into a structure that a learned potential had relaxed, and scaling its cell"}, "values": {"band_gap_eV": 2.18, "gap_type": "indirect", "valence_top_at": "near k = (0.63, 0.1, 0.01)", "conduction_bottom_at": "Γ", "least_direct_gap_eV": 2.25, "least_direct_gap_at": "zone-boundary point k = (0.5, 0, 0.5)", "band_gap_with_spin_orbit_eV": 2.18}, "ground_state": {"method": "r²SCAN", "program": "dft", "energy_above_hull_meV_per_atom": 115, "band_gap_eV": 1.05, "magnetic_order": "none"}, "notes_on_the_results": {"notes": ["Spin–orbit coupling doesn't change the gap in r²SCAN on this structure, and so is taken not to change HSE06's.", "In hindsight, the test on AgO probably shows no error of HSE06's."]}, "run_times": {"this_property": ["HSE06 single point with band energies (14 atoms, 5×5×5 k-mesh, bands at 6 k-points): 37 s on 16 vCPUs (AMD EPYC).", "r²SCAN+SOC single point with band energies (14 atoms, 4×4×4 k-mesh, with a search for the band edges over many further k-points): 8 s on 16 vCPUs (AMD EPYC).", "Together these used 12 vCPU-minutes.", "Of these, the runs added for a study of the band edges with spin–orbit coupling (methods run: r²SCAN+SOC) used 2.1 vCPU-minutes.", "A calculation may also rest on runs that weren't added for it."]}}